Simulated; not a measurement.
{"formula": "CuPtO2", "space_group": "Pmmm", "property": "relaxed structure and formation energy", "method": {"name": "r²SCAN", "program": "dft", "known_error": "On oxides and halides in our tests, it missed measured formation enthalpies by 0.07 eV per atom and volumes by 1% on average. Its competing phases and elements may have used any of our builds. Put on one zero, their energies agreed within 0.13 meV per atom in nine of ten, but about one magnetic run in fifty ended in another state."}, "notes": ["A learned potential took the relaxation's first steps, and DFT finished it. No distortion of lower symmetry was looked for, except any that an order of spins or orbitals brings, so the crystal may be unstable against one.", "The values with spin–orbit coupling rest on a further run, with no atom moved and the spins started along c. All the others leave it out.", "The hull is built from a list of measured and predicted phases of these elements, in the same method. Most of those were relaxed by a learned potential and then loosely by DFT, which in a few left the potential's cell as it was.", "In our tests the cohesive energies of 22 transition metals missed by 0.4 eV per atom on average, and a compound carries its elements' errors in proportion.", "The states at the Fermi level are averaged over about 0.1 eV.", "The formation energy is relative to fcc Cu, fcc Pt and O₂ molecules.", "The relaxed crystal is itself among the listed phases, one from the Materials Project.", "r²SCAN binds monovalent Cu in oxides too weakly against divalent Cu and the metal, by about 0.1 eV for each Cu atom in our test against measurement. So it makes Cu₂O unstable against CuO and Cu, though the real one is stable.", "Without a U, r²SCAN can turn an insulating oxide or halide with moments into a metal.", "r²SCAN can give a metal moments that are too large, or that the real one lacks, and can choose the wrong order."], "values": {"formation_energy_eV_per_atom": -0.609, "energy_above_hull_meV_per_atom": 62, "cohesive_energy_eV_per_atom": 4.42, "band_gap_eV": 0.0, "states_at_fermi_level_per_eV_per_atom": 0.34, "unenhanced_sommerfeld_coefficient_mJ_per_K2_per_mol_of_atoms": 0.81, "density_g_per_cm3": 10.15, "volume_Å3_per_atom": 11.89, "magnetic_order": "antiferromagnetic", "kind_of_order_is_decided_in_this_method": true, "net_moment_μB_per_formula_unit": 0.0, "formation_energy_with_spin_orbit_eV_per_atom": -0.611, "band_gap_with_spin_orbit_eV": 0.0, "states_at_fermi_level_with_spin_orbit_per_eV_per_atom": 0.36, "dimensions_of_bonding": 3, "is_polar": false, "nearest_neighbours_Å": {"Cu–O": 1.96, "Pt–O": 2.03}, "neighbours": {"Cu": "4 O at 1.96 Å [CuO₄ square, angles 83 to 97°]", "Pt": "4 O at 2.03 Å and 2 Pt at 2.93 Å [PtO₄ square, angles 81 to 99°]", "O": "2 Cu at 1.96 Å and 2 Pt at 2.03 Å"}, "shortest_distances_of_other_pairs_Å": {"Cu–Cu": 2.93, "Cu–Pt": 3.38}, "lowest_mixture_of_other_formulas": [{"formula": "CuO", "space_group": "C2/c", "share_of_atoms": 0.484, "formation_energy_eV_per_atom": -0.771, "structure_is_from": "the Materials Project"}, {"formula": "Pt3O4", "space_group": "Pm-3n", "share_of_atoms": 0.452, "formation_energy_eV_per_atom": -0.575, "structure_is_from": "the Materials Project"}, {"formula": "Pt7Cu", "space_group": "Fm-3m", "share_of_atoms": 0.065, "formation_energy_eV_per_atom": -0.082, "structure_is_from": "the Materials Project"}], "energy_above_that_mixture_meV_per_atom": 29}, "structure": {"cell": {"a": 2.933, "b": 3.09, "c": 5.248}, "sites": [["Cu", "1a", 0, 0, 0], ["Pt", "1h", 0.5, 0.5, 0.5], ["O", "2s", 0.5, 0, 0.248]], "relaxed_in": "r²SCAN", "before_relaxation": {"source": "a calculated one from the Alexandria database", "space_group": "Pmmm", "cell": {"a": 2.976, "b": 3.131, "c": 5.285}, "sites": [["Cu", "1a", 0, 0, 0], ["Pt", "1h", 0.5, 0.5, 0.5], ["O", "2s", 0.5, 0, 0.2475]]}}, "notes_on_the_results": {"notes": ["Through its 4 O, Cu shares edges with 2 Cu, and corners with 8 Pt. Through its 4 O, Pt shares edges with 2 Pt, and corners with 8 Cu.", "The crystal lies 62 meV per atom above another structure of this formula, one from the Materials Project in space group Pmna. That structure has a formation energy of −0.671 eV per atom and 11.8 Å³ per atom, and is listed with 8 atoms in its primitive cell. On its own mesh of k-points, that structure's gap is 0.7 eV in r²SCAN (a full calculation may find another magnetic order, and a gap that differs by about 1 eV)."]}, "run_times": {"relaxation_and_ground_state": ["The learned potential PET-MAD, first guess at the structure, which DFT may not use (4 atoms): 13 s on 4 vCPUs (Intel Xeon).", "r²SCAN single point, 14 runs: from 6 s (4 atoms, 540 k-points, light settings) to 18 s (8 atoms, 288 k-points, spin-polarised, light settings) on 4 vCPUs (Intel Xeon), summing to 2.7 min.", "r²SCAN single point (8 atoms, 2,304 k-points, spin-polarised): 14 s on 16 vCPUs (AMD EPYC).", "r²SCAN relaxation (4 atoms, 720 k-points, spin-polarised, 5 steps): 18 s on 4 vCPUs (Intel Xeon).", "r²SCAN relaxation, 4 runs (spin-polarised): from 11 s (8 atoms, 384 k-points, 7 steps) to 58 s (8 atoms, 2,304 k-points, 6 steps) on 16 vCPUs, summing to 1.9 min.", "r²SCAN single point with band energies (8 atoms, 2,304 k-points, bands at 381 k-points, spin-polarised): 42 s on 16 vCPUs (Intel Xeon).", "r²SCAN single point with density of states (8 atoms, 180 k-points, 1,440-point k-mesh for the density of states, spin-polarised): 10 s on 16 vCPUs (AMD EPYC).", "r²SCAN+SOC single point with density of states (8 atoms, 180 k-points, 1,440-point k-mesh for the density of states): 21 s on 16 vCPUs (Intel Xeon).", "Together these used 67 vCPU-minutes."]}}